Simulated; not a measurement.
{"formula": "Fe4Al3Si", "space_group": "P4/mmm", "property": "phonon spectrum", "method": {"name": "harmonic phonons by finite displacements in r²SCAN", "program": "The DFT code for the forces and phonopy 4.13 for the interpolation, with our own scripts for the force constants and sums", "known_error": "In our tests on crystals that r²SCAN makes magnetic metals, the highest optical frequency at Γ, without any longitudinal shift, was typically 4% from the measured one and at worst 19% (12 crystals), but it gave a stable ferromagnet (hcp Co) a large imaginary mode in two programs."}, "notes": ["The force constants are from frozen waves at 8 distinct wavevectors, on a superlattice that is at least 7 Å across.", "The electrons are smeared by 0.15 eV, which weakens any anomaly that comes from the Fermi surface.", "On a superlattice under 10 Å across the displacements may be off by 5% or more, since it has few of the long waves on which they rest.", "The sums over the modes are given whether or not the crystal survives to each temperature, and leave out anharmonicity, thermal expansion, the electrons' part and the spins' part.", "The k-points can move a metal's low modes far: in our tests a denser mesh raised one by half in one metal, and made a large imaginary one real in another.", "An instability that the Fermi surface causes between the calculated wavevectors could be missed, as could a weak one to a uniform strain.", "The Debye temperature is that of a Debye spectrum with the same mean frequency, and can lie far from the usual one, which rests on the sound waves.", "The dispersion's lines are in the reciprocal axes of the conventional cell, and run from Γ up to the wave that doubles the primitive cell. A point with * is interpolated, which is least sure for the lowest branches, and can make a real mode imaginary. On a superlattice under 10 Å across, a low mode with * can be off by half or more, as one was in our test of HfVGe.", "The remaining notes are on the crystal's structure and ground state.", "r²SCAN puts the magnetic metals Cr, Fe and Co too low in energy beside many of their compounds, so one that has been made can seem unstable, most of all where that element is among its competing phases.", "r²SCAN can give a metal moments that are too large, or that the real one lacks, and can choose the wrong order."], "structure": {"cell": {"a": 2.743, "c": 12.611}, "sites": [["Fe", "2g", 0, 0, 0.1407], ["Fe", "2g", 0, 0, 0.3947], ["Al", "1c", 0.5, 0.5, 0], ["Al", "2h", 0.5, 0.5, 0.2784], ["Si", "1d", 0.5, 0.5, 0.5]], "relaxed_in": "r²SCAN", "starting_structure": "a calculated one from the Alexandria database"}, "values": {"has_imaginary_modes": false, "highest_frequency_cm-1": 427, "optical_frequencies_at_gamma_cm-1": [118, 118, 123, 123, 142, 162, 191, 191, 243, 243, 277, 304, 304, 309, 320, 320, 362, 368, 368, 376, 399], "frequencies_at_zone_boundary_cm-1": {"Z": [55, 55, 71, 71, 71, 92, 162, 162, 174, 174, 191, 246, 246, 256, 303, 303, 321, 321, 323, 362, 368, 368, 375, 399], "X": [135, 161, 170, 174, 179, 198, 218, 226, 227, 232, 243, 257, 281, 281, 282, 296, 319, 330, 369, 384, 407, 415, 419, 425], "R": [136, 161, 170, 176, 176, 198, 218, 224, 232, 239, 243, 257, 269, 281, 281, 311, 319, 323, 368, 385, 412, 412, 415, 424], "M": [177, 177, 186, 186, 222, 228, 233, 233, 263, 278, 283, 283, 297, 303, 326, 357, 361, 361, 389, 389, 407, 407, 427, 427], "A": [177, 177, 185, 185, 211, 235, 235, 245, 257, 278, 282, 282, 297, 305, 324, 357, 362, 362, 388, 388, 407, 407, 427, 427]}, "dispersion_cm-1": {"(ζ, 0, 0)": {"ζ = 0": [0, 0, 0, 118, 118, 123, 123, 142, 162, 191, 191, 243, 243, 277, 304, 304, 309, 320, 320, 362, 368, 368, 376, 399], "ζ = 1/8*": [63, 70, 91, 93, 117, 126, 135, 172, 196, 196, 205, 239, 249, 272, 300, 313, 317, 329, 331, 358, 364, 365, 387, 396], "ζ = 1/4*": [93, 109, 113, 141, 143, 166, 171, 184, 207, 214, 230, 250, 274, 292, 306, 308, 313, 347, 348, 354, 356, 378, 400, 409], "ζ = 3/8*": [124, 147, 149, 160, 176, 185, 199, 216, 222, 224, 240, 252, 285, 286, 294, 306, 333, 334, 352, 366, 388, 408, 412, 422], "ζ = 1/2": [135, 161, 170, 174, 179, 198, 218, 226, 227, 232, 243, 257, 281, 281, 282, 296, 319, 330, 369, 384, 407, 415, 419, 425]}, "(ζ, ζ, 0)": {"ζ = 0": [0, 0, 0, 118, 118, 123, 123, 142, 162, 191, 191, 243, 243, 277, 304, 304, 309, 320, 320, 362, 368, 368, 376, 399], "ζ = 1/8*": [76, 88, 91, 106, 131, 149, 150, 167, 204, 204, 227, 252, 258, 260, 313, 317, 325, 334, 334, 355, 357, 374, 388, 393], "ζ = 1/4": [91, 114, 139, 148, 178, 188, 191, 200, 232, 242, 273, 289, 303, 308, 308, 334, 348, 352, 353, 363, 365, 388, 389, 394], "ζ = 3/8*": [147, 155, 166, 173, 208, 216, 228, 247, 270, 273, 277, 279, 291, 312, 334, 345, 349, 364, 377, 386, 395, 397, 409, 417], "ζ = 1/2": [177, 177, 186, 186, 222, 228, 233, 233, 263, 278, 283, 283, 297, 303, 326, 357, 361, 361, 389, 389, 407, 407, 427, 427]}, "(0, 0, ζ)": {"ζ = 0": [0, 0, 0, 118, 118, 123, 123, 142, 162, 191, 191, 243, 243, 277, 304, 304, 309, 320, 320, 362, 368, 368, 376, 399], "ζ = 1/8*": [15, 15, 21, 107, 107, 134, 134, 134, 169, 190, 190, 244, 244, 273, 304, 304, 312, 320, 320, 362, 368, 368, 376, 399], "ζ = 1/4*": [31, 31, 41, 93, 93, 119, 146, 146, 180, 185, 185, 245, 245, 266, 303, 303, 317, 320, 320, 362, 368, 368, 375, 399], "ζ = 3/8*": [45, 45, 59, 80, 80, 103, 156, 156, 179, 179, 188, 246, 246, 259, 303, 303, 321, 321, 322, 362, 368, 368, 375, 399], "ζ = 1/2": [55, 55, 71, 71, 71, 92, 162, 162, 174, 174, 191, 246, 246, 256, 303, 303, 321, 321, 323, 362, 368, 368, 375, 399]}}, "density_of_states": {"bin_width_cm-1": 25, "percent_of_modes": [0, 0, 1, 2, 3, 6, 9, 6, 6, 8, 8, 8, 9, 9, 9, 8, 8, 0]}, "mean_frequency_cm-1": 271, "mean_frequency_by_element_cm-1": {"Fe": 224, "Al": 311, "Si": 339}, "debye_temperature_of_the_mean_frequency_K": 519, "widest_gap_cm-1": 0, "zero_point_energy_meV_per_atom": 50.3, "vibrational_free_energy_meV_per_atom": {"50 K": 50, "100 K": 49, "200 K": 39, "298 K": 21, "600 K": -75, "1000 K": -261}, "vibrational_entropy_J_per_K_mol_atoms": {"50 K": 0.8, "100 K": 4.4, "200 K": 14.0, "298 K": 22.0, "600 K": 38.0, "1000 K": 50.5}, "isochoric_heat_capacity_J_per_K_mol_atoms": {"50 K": 2.3, "100 K": 9.2, "200 K": 18.1, "298 K": 21.4, "600 K": 24.0, "1000 K": 24.6}, "isochoric_specific_heat_at_298_K_J_per_g_K": 0.516, "mean_on_site_force_constant_N_per_m": {"Fe": 189, "Al": 162, "Si": 200}, "rms_displacement_along_one_axis_at_298_K_Å": {"Fe": 0.068, "Al": 0.069, "Si": 0.062}, "rms_displacement_along_one_axis_at_0_K_Å": {"Fe": 0.04, "Al": 0.047, "Si": 0.044}, "rms_displacement_by_axis_at_298_K_Å": {"Fe": {"c": 0.064, "perpendicular to c": 0.07}, "Al": {"c": 0.074, "perpendicular to c": 0.066}, "Si": {"c": 0.065, "perpendicular to c": 0.06}}}, "ground_state": {"method": "r²SCAN", "program": "dft", "energy_above_hull_meV_per_atom": 30, "magnetic_order": "antiferromagnetic"}, "notes_on_the_results": {"notes": ["The zone's boundary is listed only where a wave doubles the cell. The softest mode there has 67% of its kinetic energy on Fe, 19% on Al and 13% on Si, and moves the atoms mostly perpendicular to c.", "The spectrum has no gap wider than 6 cm⁻¹.", "The forces are those of its calculated antiferromagnetic order at 0 K."]}, "run_times": {"this_property": ["r²SCAN single point, 37 runs (spin-polarised): from 43 s (16 atoms, 512 k-points) to 9.3 min (64 atoms, 128 k-points) on 16 vCPUs, summing to 2.2 h.", "phonopy, phonon spectrum and thermal properties from given force constants (8 atoms): 2 s on 4 vCPUs (AMD EPYC).", "phonopy, phonon density of states from given force constants (8 atoms): 2 s on 4 vCPUs (AMD EPYC).", "phonopy, phonon dispersion from given force constants (8 atoms): 2 s on 4 vCPUs (AMD EPYC).", "Together these used 35 vCPU-hours."]}}